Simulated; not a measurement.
{"formula": "Cu2CdO3", "space_group": "Pmmn", "property": "magnetic ground state among collinear orders", "method": {"name": "r²SCAN", "program": "dft", "known_error": "On insulators without a U in our tests, it told rightly whether a magnet has a net moment or is an antiferromagnet in 124 of 135, missed measured ordered moments by 0.4 μB on average, and gave an order to 9 of 22 that really have none. Its competing phases and elements may have used any of our builds. Put on one zero, their energies agreed within 0.13 meV per atom in nine of ten, but about one magnetic run in fifty ended in another state."}, "notes": ["The moments are spins alone, and a site's is that within a sphere whose radius is about 0.4 of its atom's shortest bond.", "A label such as O2 counts that element's sites, in the structure's order."], "caution": "Some of these results are doubtful; see the notes after them.", "values": {"magnetic_order": "antiferromagnetic", "kind_of_order_is_decided_in_this_method": true, "net_moment_μB_per_formula_unit": 0.0, "site_moments_μB": {"Cu": [0.53, -0.53], "O2": [0.07, -0.07]}, "list_of_orders": [{"order": "the ground state's order (spins opposed in half of the Cu–Cu pairs at 2.82 Å, all at 3.22 Å, all at 3.59 Å, all at 4.01 Å and all at 6.60 Å)", "energy_meV_per_magnetic_atom": -108}, {"order": "spins opposed in half of the Cu–Cu pairs at 2.82 Å, all at 3.22 Å, all at 3.59 Å, all at 4.01 Å and none at 6.60 Å", "energy_meV_per_magnetic_atom": -108}, {"order": "spins opposed in half of the Cu–Cu pairs at 2.82 Å, none at 3.22 Å, none at 3.59 Å, all at 4.01 Å and all at 6.60 Å", "energy_meV_per_magnetic_atom": -108}, {"order": "spins opposed in half of the Cu–Cu pairs at 2.82 Å, none at 3.22 Å, none at 3.59 Å, all at 4.01 Å and none at 6.60 Å", "energy_meV_per_magnetic_atom": -108}, {"order": "no moments", "energy_meV_per_magnetic_atom": 0}]}, "structure": {"origin_choice": 2, "cell": {"a": 3.975, "b": 9.944, "c": 3.587}, "sites": [["Cu", "4e", 0.25, 0.5849, 0.153], ["Cd", "2a", 0.25, 0.25, 0.3292], ["O", "2b", 0.25, 0.75, 0.4189], ["O", "4e", 0.25, 0.0813, 0.887]], "relaxed_in": "r²SCAN", "starting_structure": "a calculated one from the Materials Project"}, "ground_state": {"method": "r²SCAN", "program": "dft", "energy_above_hull_meV_per_atom": 40}, "notes_on_the_results": {"notes": ["By their coarse meshes of k-points, the list's energies can be several meV off.", "Spins are opposed in half of the Cu–Cu pairs at 2.83 Å and in all at 3.28 Å. The pairs that O bridges at over 140° are Cu–O–Cu at 3.97 Å (171°), all opposed.", "This is the lowest state found from 20 collinear starts. The list's distances and energies, per Cu, are from rougher runs with fewer k-points, on the structure relaxed from parallel spins. With the two compared states relaxed and with the full k-points, this state lies 115 meV per Cu below the state without moments. The list leaves out further states, from −107 up. In the list, the state at 0 is a metal.", "Without a U, the gap in r²SCAN of a compound with moments on an open d shell can be several times too narrow."]}}